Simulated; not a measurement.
{"formula": "Ba4Sr2Ca5", "space_group": "Pbam", "property": "Bader charges", "method": {"name": "r²SCAN, with Bader's analysis of the density", "program": "our DFT code", "known_error": "In our tests on over 100 crystals, our DFT code's and VASP's mean charges of an element differed by 0.01 e in the median, and by about 0.3 e at most, in perchlorates, where our DFT code's match a calculation with all the electrons."}, "notes": ["Sites are numbered by element in the order of the structure's list, and are given only where an element's atoms differ by 0.05 e or more.", "A range is over the atoms of one site, which the magnetic order or its distortion makes unlike.", "A Bader charge is not an oxidation state: in a salt it's usually smaller, and in an alloy it also counts how the atoms share the space.", "Our own script averages the atoms' charges, and gives any maximum of the density on a bond between two like atoms of a non-metal or metalloid to those atoms.", "Electrons between the atoms, as in an electride, count as an atom's unless the density has a maximum there."], "caution": "The crystal's structure or ground state is in some doubt; see the notes after the results.", "values": {"mean_charges_e": {"Ba": 0.59, "Sr": 0.29, "Ca": -0.56}, "charges_of_unlike_sites_e": {"Ba1": 0.64, "Ba2": 0.53, "Sr": {"from": 0.22, "to": 0.36}, "Ca1": -0.38, "Ca2": -0.44, "Ca3": -0.77}, "mean_basin_volumes_Å3": {"Ba": 48.1, "Sr": 45.4, "Ca": 61.7}, "electrons_outside_the_atoms_per_formula_unit": 0.14}, "structure": {"cell": {"a": 10.817, "b": 25.804, "c": 4.261}, "sites": [["Ba", "4g", 0.0664, 0.1499, 0], ["Ba", "4g", 0.2066, 0.4276, 0], ["Sr", "4g", 0.0561, 0.6891, 0], ["Ca", "2b", 0, 0, 0.5], ["Ca", "4h", 0.1394, 0.5613, 0.5], ["Ca", "4h", 0.244, 0.285, 0.5]], "relaxed_in": "r²SCAN", "starting_structure": "a calculated one from the Alexandria database"}, "ground_state": {"method": "r²SCAN", "program": "our DFT code", "energy_above_hull_meV_per_atom": 30, "magnetic_order": "antiferromagnetic", "kind_of_order_is_decided_in_this_method": false}, "notes_on_the_results": {"notes": ["The density has maxima away from the nuclei, whose 0.14 electrons per formula unit belong to no atom.", "The remaining notes are on the crystal's structure and ground state.", "The magnetic order is undecided, since the lowest states are too close to rank with confidence. Only some starts reach its moments, and DFT often gives such a metal moments that the real one lacks, so this one's may not be real.", "In its magnetic order, a distortion shifts atoms by up to 0.07 Å, which is averaged out in the structure that is given."]}, "run_times": {"this_property": ["Our DFT code, r²SCAN single point with Bader charges, with its SCF unconverged (44 atoms, 40 k-points, spin-polarised): 76 min on 16 vCPUs (AMD EPYC).", "Our DFT code, r²SCAN single point with Bader charges (44 atoms, 40 k-points, spin-polarised): 2.2 h on 32 vCPUs (Intel Xeon).", "Together these used 89 vCPU-hours."]}}